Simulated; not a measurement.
{"formula": "C28H24N2O2S", "space_group": "C2", "property": "electric field gradients and quadrupole couplings", "method": {"name": "r²SCAN+rVV10", "program": "dft", "known_error": "In our tests on 74 crystals, 83 quadrupole couplings of various elements lay typically 10% from the measured ones, and within 25% four times in five, though small ones can be far off."}, "notes": ["The gradients are for atoms at rest. Vzz is the tensor's principal value of largest size. A coupling is the size of eQVzz/h, for the isotope's tabulated quadrupole moment Q (Stone, IAEA, INDC(NDS)-0833, 2021). A site's number counts its element's sites in the structure's order.", "Our tests had no ²H, and no ¹⁴N in a molecule. Where water or a CH₃, NH₃ or NH₄ group turns, a measured coupling is an average, and can be far smaller.", "The remaining notes are on the crystal's structure and ground state.", "In a crystal of molecules, the gap in r²SCAN+rVV10 was typically 35 to 45% narrower than by G₀W₀ in our tests."], "values": {"sites": {"C1": {"Vzz_1e21_V_per_m2": 3.2, "asymmetry": 0.66}, "C2": {"Vzz_1e21_V_per_m2": 2.13, "asymmetry": 0.32}, "C3": {"Vzz_1e21_V_per_m2": -3.04, "asymmetry": 0.21}, "C4": {"Vzz_1e21_V_per_m2": 2.53, "asymmetry": 0.24}, "C5": {"Vzz_1e21_V_per_m2": -2.83, "asymmetry": 0.28}, "C6": {"Vzz_1e21_V_per_m2": 2.72, "asymmetry": 0.22}, "C7": {"Vzz_1e21_V_per_m2": 2.77, "asymmetry": 0.22}, "C8": {"Vzz_1e21_V_per_m2": 2.91, "asymmetry": 0.17}, "C9": {"Vzz_1e21_V_per_m2": 2.68, "asymmetry": 0.29}, "C10": {"Vzz_1e21_V_per_m2": 3.28, "asymmetry": 0.07}, "C11": {"Vzz_1e21_V_per_m2": 2.99, "asymmetry": 0.06}, "C12": {"Vzz_1e21_V_per_m2": 3.22, "asymmetry": 0.08}, "C13": {"Vzz_1e21_V_per_m2": 3.11, "asymmetry": 0.1}, "C14": {"Vzz_1e21_V_per_m2": 3.28, "asymmetry": 0.04}, "H1": {"Vzz_1e21_V_per_m2": 2.91, "asymmetry": 0.08, "isotope": "2H", "quadrupole_coupling_size_MHz": 0.201, "highest_NQR_line_MHz": 0.154}, "H2": {"Vzz_1e21_V_per_m2": 2.81, "asymmetry": 0.06, "isotope": "2H", "quadrupole_coupling_size_MHz": 0.194, "highest_NQR_line_MHz": 0.148}, "H3": {"Vzz_1e21_V_per_m2": 2.81, "asymmetry": 0.06, "isotope": "2H", "quadrupole_coupling_size_MHz": 0.194, "highest_NQR_line_MHz": 0.148}, "H4": {"Vzz_1e21_V_per_m2": 2.64, "asymmetry": 0.01, "isotope": "2H", "quadrupole_coupling_size_MHz": 0.183, "highest_NQR_line_MHz": 0.137}, "H5": {"Vzz_1e21_V_per_m2": 2.85, "asymmetry": 0.06, "isotope": "2H", "quadrupole_coupling_size_MHz": 0.197, "highest_NQR_line_MHz": 0.151}, "H6": {"Vzz_1e21_V_per_m2": 2.95, "asymmetry": 0.06, "isotope": "2H", "quadrupole_coupling_size_MHz": 0.204, "highest_NQR_line_MHz": 0.156}, "H7": {"Vzz_1e21_V_per_m2": 2.88, "asymmetry": 0.07, "isotope": "2H", "quadrupole_coupling_size_MHz": 0.199, "highest_NQR_line_MHz": 0.153}, "H8": {"Vzz_1e21_V_per_m2": 2.83, "asymmetry": 0.05, "isotope": "2H", "quadrupole_coupling_size_MHz": 0.196, "highest_NQR_line_MHz": 0.149}, "H9": {"Vzz_1e21_V_per_m2": 2.8, "asymmetry": 0.05, "isotope": "2H", "quadrupole_coupling_size_MHz": 0.194, "highest_NQR_line_MHz": 0.148}, "H10": {"Vzz_1e21_V_per_m2": 2.88, "asymmetry": 0.07, "isotope": "2H", "quadrupole_coupling_size_MHz": 0.199, "highest_NQR_line_MHz": 0.153}, "H11": {"Vzz_1e21_V_per_m2": 2.87, "asymmetry": 0.05, "isotope": "2H", "quadrupole_coupling_size_MHz": 0.198, "highest_NQR_line_MHz": 0.151}, "H12": {"Vzz_1e21_V_per_m2": 2.9, "asymmetry": 0.06, "isotope": "2H", "quadrupole_coupling_size_MHz": 0.2, "highest_NQR_line_MHz": 0.153}, "O": {"Vzz_1e21_V_per_m2": -14.9, "asymmetry": 0.16, "isotope": "17O", "quadrupole_coupling_size_MHz": 9.25, "highest_NQR_line_MHz": 2.76}, "N": {"Vzz_1e21_V_per_m2": -9.62, "asymmetry": 0.05, "Vzz_axis": "at 87° to its shortest bond (to C)", "isotope": "14N", "quadrupole_coupling_size_MHz": 4.75, "highest_NQR_line_MHz": 3.62}, "S": {"Vzz_1e21_V_per_m2": -28.2, "asymmetry": 0.59, "isotope": "33S", "quadrupole_coupling_size_MHz": 47.3, "highest_NQR_line_MHz": 25.0}}}, "structure": {"cell": {"a": 17.782, "b": 5.278, "c": 13.666, "beta": 122.9}, "sites": [["C", "4c", 0.0387, 0, 0.1729], ["C", "4c", 0.036, 0.1417, 0.9327], ["C", "4c", 0.068, 0.7253, 0.3351], ["C", "4c", 0.0719, 0.7489, 0.4394], ["C", "4c", 0.0776, 0.927, 0.7858], ["C", "4c", 0.1011, 0.1335, 0.7444], ["C", "4c", 0.1135, 0.5296, 0.3205], ["C", "4c", 0.1206, 0.575, 0.5285], ["C", "4c", 0.1413, 0.7464, 0.8561], ["C", "4c", 0.1623, 0.357, 0.4103], ["C", "4c", 0.1659, 0.3782, 0.5142], ["C", "4c", 0.1893, 0.1577, 0.775], ["C", "4c", 0.2288, 0.7694, 0.8846], ["C", "4c", 0.2529, 0.9754, 0.844], ["H", "4c", 0.037, 0.9031, 0.4504], ["H", "4c", 0.0508, 0.2743, 0.6903], ["H", "4c", 0.076, 0.2508, 0.9095], ["H", "4c", 0.0812, 0.004, 0.9986], ["H", "4c", 0.1102, 0.5113, 0.2394], ["H", "4c", 0.1221, 0.589, 0.8888], ["H", "4c", 0.1233, 0.5971, 0.6093], ["H", "4c", 0.1966, 0.203, 0.3978], ["H", "4c", 0.1789, 0.4941, 0.1341], ["H", "4c", 0.2043, 0.2418, 0.5831], ["H", "4c", 0.2096, 0.3198, 0.7461], ["H", "4c", 0.2228, 0.1252, 0.0618], ["O", "4c", 0.1138, 0.9753, 0.1921], ["N", "4c", 0.0123, 0.8958, 0.2418], ["S", "2a", 0, 0.3595, 0]], "relaxed_in": "r²SCAN+rVV10", "starting_structure": "a measured one from the Crystallography Open Database"}, "ground_state": {"method": "r²SCAN+rVV10", "program": "dft", "energy_above_hull_meV_per_atom": 192, "magnetic_order": "none"}, "notes_on_the_results": {"notes": ["Among the atoms of N, Vzz lies along 2 different directions.", "By Löwdin's projections, N's p orbital along the axis of Vzz holds 1.61 electrons, and the two across it 1.18 each on average. These counts move charge from anions to cations, so they compare only between sites with like neighbours, and to about 0.03 electron. In our tests such counts followed large changes of a gradient, but not always those of about 10%.", "The remaining notes are on the crystal's structure and ground state.", "Its volume ends 8% smaller than in the measured structure from which it began. The calculation leaves out thermal and zero-point expansion."]}, "run_times": {"this_property": ["r²SCAN+rVV10 single point with electric field gradients (57 atoms, 108 k-points): 40 s on 16 vCPUs (AMD EPYC).", "r²SCAN+rVV10 single point (57 atoms, 108 k-points): 54 s on 16 vCPUs (AMD EPYC).", "Together these used 25 vCPU-minutes."]}}